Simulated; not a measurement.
{"formula": "Eu3Ir4Ge4", "space_group": "I-43m", "property": "orbital make-up of the electronic states", "method": {"name": "r²SCAN, with Löwdin's projections of the states", "program": "our DFT code", "known_error": "In our tests on 61 crystals, our DFT code and VASP agreed within 0.05 eV on a centre and 1 point on a share nine times in ten, but another choice of orbitals often changes a share by 10 to 60% of itself, and typically moves a centre by 0.1 eV, or by 0.3 for an early metal's d and 0.7 for a metal's p."}, "notes": ["Our DFT code projects the states on free atoms' orbitals, made orthogonal by Löwdin's method, and our own script averages over energy, so counts and shares are approximate.", "A shell's centre is the mean energy of the middle 80% of its filled states, over all its element's atoms, and its marks are the means around their 10% and 90% points. Its count includes its share of the bonds, so a formally empty shell has one too.", "Energies are from the Fermi level, and states are counted down to −12 eV, or −17 for Eu 5d, Ge 4s and Ge 4p. A shell may have gaps between its marks, so its centre is a mean and needn't be a level. Weight in a distant band can pull a mark far out, and the centre too.", "Densities of states are of both spins, and are converged to about 5%, except beside narrow peaks and in dips. Those at the Fermi level are averaged over about 0.1 eV, so beside a steep edge they take in its tail.", "The rest of the states lies in shells that aren't named, such as most elements' outer s, or in no orbital, as between the atoms. Most metals' empty p shells aren't projected on, so their neighbours' counts and shares take in part of that weight.", "The d shell of Eu is wide enough to take in part of the neighbours' states, so its weight in the filled states and at the Fermi level can be too high.", "These states are calculated without spin–orbit coupling, which would split Eu 4f and Ir 5d.", "The remaining notes are on the crystal's structure and ground state.", "r²SCAN puts Eu's filled 4f levels too high, which narrows the gap of a compound of divalent Eu or closes it, and its volume can be 5% too small.", "r²SCAN can choose the wrong magnetic order in a metal."], "caution": "The crystal's structure or ground state is in some doubt; see the notes after the results.", "values": {"filled_shells": {"Eu 5d": {"electrons_per_atom": 1.7, "centre_eV": -3.34, "lower_mark_eV": -9.3, "upper_mark_eV": -0.5}, "Eu 4f": {"electrons_per_atom": 6.8, "centre_eV": -0.34, "lower_mark_eV": -0.5, "upper_mark_eV": -0.2}, "Ir 5d": {"electrons_per_atom": 8.0, "centre_eV": -3.08, "lower_mark_eV": -5.5, "upper_mark_eV": -1.2}, "Ge 4s": {"electrons_per_atom": 1.3, "centre_eV": -9.33, "lower_mark_eV": -10.5, "upper_mark_eV": -4.5}, "Ge 4p": {"electrons_per_atom": 2.7, "centre_eV": -3.58, "lower_mark_eV": -5.8, "upper_mark_eV": -0.9}}, "states_at_the_fermi_level_per_eV_per_atom": 0.76, "mean_states_per_eV_per_atom_in_ranges_from_the_fermi_level": {"−1.5 to 0 eV": 1.73, "−0.3 to 0 eV": 2.54, "0 to 0.3 eV": 0.44, "0 to 1.5 eV": 0.41}, "shares_at_the_fermi_level_percent": {"Eu 4f": 49, "Ir 5d": 21, "Eu 5d": 11, "Ge 4p": 11, "Ge 4s": 2, "the rest": 5}, "states_at_the_fermi_level_per_eV_per_atom_of_its_element": {"Eu 5d": 0.32, "Eu 4f": 1.37, "Ir 5d": 0.45, "Ge 4s": 0.043, "Ge 4p": 0.24}}, "structure": {"cell": {"a": 7.649}, "sites": [["Eu", "6b", 0, 0.5, 0.5], ["Ir", "8c", 0.1324, 0.1324, 0.1324], ["Ge", "8c", 0.3117, 0.3117, 0.3117]], "relaxed_in": "r²SCAN", "starting_structure": "a calculated one from the Materials Project"}, "ground_state": {"method": "r²SCAN", "program": "our DFT code", "energy_above_hull_meV_per_atom": 7, "magnetic_order": "antiferromagnetic", "kind_of_order_is_decided_in_this_method": false}, "notes_on_the_results": {"notes": ["Within 1.5 eV of the Fermi level the density of states, per eV and atom and averaged over about 0.1 eV, is highest (6.62) at −0.35 eV. It stays above half of that from −0.47 to −0.18 eV. Within 1.5 eV of the Fermi level it is lowest (0.012) at +0.80 eV.", "The remaining notes are on the crystal's structure and ground state.", "The magnetic order is undecided, since the lowest states are too close to rank with confidence.", "Spin–orbit coupling takes the ground state's density of states at the Fermi level from 0.76 to 1.02 per eV per atom. So large a change may come from a sharp peak, and is then unreliable."]}, "run_times": {"this_property": ["Our DFT code, r²SCAN single point with density of states (22 atoms, 5×5×5 k-mesh, 9×9×9 k-mesh for the density of states, spin-polarised): 5.2 min on 16 vCPUs (AMD EPYC)."]}}